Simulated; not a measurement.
{"formula": "Ag4ZnGa7", "space_group": "P-3m1", "property": "electric field gradients and quadrupole couplings", "method": {"name": "r²SCAN", "program": "dft", "known_error": "In our tests on 74 crystals, 83 quadrupole couplings of various elements lay typically 10% from the measured ones, and within 25% four times in five, though small ones can be far off."}, "notes": ["The gradients are for atoms at rest. Vzz is the tensor's principal value of largest size. A coupling is the size of eQVzz/h, for the isotope's tabulated quadrupole moment Q (Stone, IAEA, INDC(NDS)-0833, 2021). A site's number counts its element's sites in the structure's order."], "caution": "Some of these results are doubtful; see the notes after them.", "values": {"sites": {"Ag1": {"Vzz_1e21_V_per_m2": -2.45, "asymmetry": 0.0}, "Ag2": {"Vzz_1e21_V_per_m2": -2.6, "asymmetry": 0.0}, "Zn": {"Vzz_1e21_V_per_m2": -4.13, "asymmetry": 0.0, "isotope": "67Zn", "quadrupole_coupling_size_MHz": 12.2, "highest_NQR_line_MHz": 3.65}, "Ga1": {"Vzz_1e21_V_per_m2": -5.98, "asymmetry": 0.0, "Vzz_axis": "along c", "isotope": "69Ga", "quadrupole_coupling_size_MHz": 24.7, "highest_NQR_line_MHz": 12.4}, "Ga2": {"Vzz_1e21_V_per_m2": -5.54, "asymmetry": 0.0, "Vzz_axis": "along c", "isotope": "69Ga", "quadrupole_coupling_size_MHz": 22.9, "highest_NQR_line_MHz": 11.4}, "Ga3": {"Vzz_1e21_V_per_m2": -5.48, "asymmetry": 0.0, "Vzz_axis": "along c", "isotope": "69Ga", "quadrupole_coupling_size_MHz": 22.7, "highest_NQR_line_MHz": 11.3}, "Ga4": {"Vzz_1e21_V_per_m2": -6.32, "asymmetry": 0.0, "Vzz_axis": "along c", "isotope": "69Ga", "quadrupole_coupling_size_MHz": 26.1, "highest_NQR_line_MHz": 13.1}}}, "structure": {"cell": {"a": 3.03, "c": 25.569}, "sites": [["Ag", "2d", "1/3", "2/3", 0.1636], ["Ag", "2d", "1/3", "2/3", 0.4148], ["Zn", "1a", 0, 0, 0], ["Ga", "1b", 0, 0, 0.5], ["Ga", "2c", 0, 0, 0.2474], ["Ga", "2d", "1/3", "2/3", 0.6691], ["Ga", "2d", "1/3", "2/3", 0.9204]], "relaxed_in": "r²SCAN", "starting_structure": "a calculated one from the Alexandria database"}, "ground_state": {"method": "r²SCAN", "program": "dft", "energy_above_hull_meV_per_atom": 65, "magnetic_order": "none"}, "notes_on_the_results": {"notes": ["At Ga1, a coarser mesh of k-points changes the gradient by 6%.", "By Löwdin's projections, Ga1's p orbital along the axis of Vzz holds 0.95 electrons, and the two across it 0.66 each on average; Ga2's p orbital along the axis of Vzz holds 0.82 electrons, and the two across it 0.63 each on average; Ga4's p orbital along the axis of Vzz holds 1.05 electrons, and the two across it 0.69 each on average. These counts move charge from anions to cations, so they compare only between sites with like neighbours, and to about 0.03 electron. In our tests such counts followed large changes of a gradient, but not always those of about 10%.", "At Ag1, Ag2 and Zn, a coarser mesh of k-points may change the gradient by up to a quarter, or by 0.04 × 10²¹ V/m² where it is small."]}, "run_times": {"this_property": ["r²SCAN single point with electric field gradients (12 atoms, 882 k-points): 22 s on 16 vCPUs (AMD EPYC).", "r²SCAN single point with electric field gradients (12 atoms, 512 k-points): 28 s on 4 vCPUs (AMD EPYC).", "r²SCAN single point (12 atoms, 512 k-points): 41 s on 4 vCPUs (AMD EPYC).", "Together these used 10 vCPU-minutes."]}}